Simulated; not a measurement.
{"formula": "La2Au2Zn15", "space_group": "R-3m", "property": "Bader charges", "method": {"name": "r²SCAN, with Bader's analysis of the density", "program": "our DFT code", "known_error": "In our tests on over 100 crystals, our DFT code's and VASP's mean charges of an element differed by 0.01 e in the median, and by about 0.3 e at most, in perchlorates, where our DFT code's match a calculation with all the electrons."}, "notes": ["Sites are numbered by element in the order of the structure's list, and are given only where an element's atoms differ by 0.05 e or more.", "A Bader charge is not an oxidation state: in a salt it's usually smaller, and in an alloy it also counts how the atoms share the space.", "Our own script averages the atoms' charges, and gives any maximum of the density on a bond between two like atoms of a non-metal or metalloid to those atoms.", "Electrons between the atoms, as in an electride, count as an atom's unless the density has a maximum there.", "The values leave out spin–orbit coupling."], "structure": {"cell": {"a": 9.074, "c": 13.306}, "sites": [["La", "6c", 0, 0, 0.3412], ["Au", "6c", 0, 0, 0.1096], ["Zn", "9d", 0.5, 0, 0.5], ["Zn", "18f", 0.2883, 0, 0], ["Zn", "18h", 0.1634, 0.8366, 0.4897]], "relaxed_in": "r²SCAN", "starting_structure": "a calculated one from the Alexandria database"}, "values": {"mean_charges_e": {"La": 1.44, "Au": -0.84, "Zn": -0.08}, "charges_of_unlike_sites_e": {"Zn1": 0.07, "Zn2": -0.11, "Zn3": -0.13}, "mean_basin_volumes_Å3": {"La": 22.1, "Au": 21.4, "Zn": 15.3}}, "ground_state": {"method": "r²SCAN", "program": "our DFT code", "energy_above_hull_meV_per_atom": 13, "magnetic_order": "none"}, "run_times": {"this_property": ["Our DFT code, r²SCAN single point with Bader charges (19 atoms, 7×7×7 k-mesh): 29 s on 16 vCPUs (Intel Xeon)."]}}